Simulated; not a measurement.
{"formula": "LiLa2IrO6", "space_group": "P2_1/c", "property": "surface energy and band edges", "of": {"face": "(0 1 0)", "termination": "O, with O at 0.45 Å beneath it as cut"}, "method": {"name": "r²SCAN on a slab, with HSE06 for the band edges that are marked so", "program": "dft", "known_error": "Magnets with a gap are untested, and on ten faces of other crystals ionisation energies were on average 0.8 eV too low in r²SCAN and 0.4 eV off in HSE06, and up to 1.7 and 1.1 too low."}, "notes": ["The slab was started in the crystal's magnetic order, and no other was tried at the face.", "The band edges are the crystal's own, and leave out the face's states in the gap.", "The moments are sizes, for each element's outermost atoms, however deep those lie. Each is within a sphere whose radius is about 0.4 of its atom's shortest bond, so a change in that bond at the face changes the value by that alone.", "The cut isn't flat, but goes round some atoms.", "The cut breaks 18.3 La–O (2.48 to 2.78 Å) and 9.1 Li–O (2.08 to 2.13 Å) bonds per nm², for the two new faces together.", "The slab's atoms weren't shaken in DFT, so any distortion that orders the orbitals at the face may have been missed. In our tests with a U on six faces whose ions have a choice of orbitals, shaking lowered two surface energies, by 12 and 23%.", "The slab is bare and stoichiometric. A learned potential (PET-OMat) chose its cut and starting positions, from which r²SCAN relaxed it, with its middle held. A reconstruction may have been missed.", "The values leave out spin–orbit coupling.", "The remaining notes are on the crystal's structure and ground state.", "The magnetic orders were compared without spin–orbit coupling, which is strong on Ir, and can change which is lowest.", "r²SCAN can choose the wrong magnetic order, or give one to a crystal that really has none."], "caution": "Some of these results are doubtful; see the notes after them.", "values": {"surface_energy_J_per_m2": 1.16, "ionisation_energy_eV": 5.06, "electron_affinity_eV": 4.67, "ionisation_energy_hse06_eV": 6.12, "electron_affinity_hse06_eV": 4.53, "gap_at_face_eV": 0.13, "filled_surface_states_above_valence_top_eV": 0.25, "tensile_surface_stress_averaged_over_directions_N_per_m": -0.1, "outer_atoms_move_out_from_slab_middle_A": {"O": -0.17}, "moment_within_spheres_of_topmost_atoms_μB": {"Ir": 0.73}, "their_moment_within_spheres_in_the_crystal_μB": {"Ir": 0.8}}, "structure": {"cell": {"a": 5.528, "b": 5.627, "c": 9.566, "beta": 124.04}, "sites": [["Li", "2a", 0, 0, 0], ["La", "4e", 0.2366, 0.0505, 0.7456], ["Ir", "2d", 0.5, 0, 0.5], ["O", "4e", 0.1663, 0.1993, 0.4558], ["O", "4e", 0.2679, 0.7203, 0.4592], ["O", "4e", 0.3325, 0.0171, 0.2541]], "relaxed_in": "r²SCAN", "starting_structure": "a measured one from the Crystallography Open Database", "slab": {"atoms": 80, "thickness_A": 22.5, "surface_cell": {"a": 5.53, "b": 7.93, "gamma": 88.7}}}, "ground_state": {"method": "r²SCAN", "program": "dft", "energy_above_hull_meV_per_atom": 0, "magnetic_order": "antiferromagnetic"}, "notes_on_the_results": {"notes": ["Those differ slightly, which adds to the error of any difference between the runs, and can by itself fail a check.", "HSE06 was run on a mesh that is coarse for a slab with no gap, so its band edges are less sure.", "The surface stress isn't converged with thickness: a thinner slab gives -0.4 N/m.", "The remaining notes are on the crystal's structure and ground state.", "The ground state's band edges weren't searched for again with spin–orbit coupling, so its gap with that may be too wide.", "Without a U, the gap in r²SCAN of a compound with moments on an open d shell can be several times too narrow.", "By the formula's charges, its Ir has four 5d electrons, and in an octahedron spin–orbit coupling usually leaves such an ion with no moment (J = 0). So the real crystal may well have no moments on Ir, and no order of them. In our tests K₂OsBr₆ and Ba₂YIrO₆ kept their moments even with the coupling, though both are really non-magnetic (Warzanowski et al., doi:10.1103/PhysRevB.108.125120, 2023; and Hammerath et al., arXiv:1707.06027, 2017)."]}, "run_times": {"this_property": ["The learned potential PET-OMat, first guess at the structure, which DFT may not use (40 atoms): 14 s on 4 vCPUs (AMD EPYC).", "The learned potential PET-OMat, screening and relaxations of candidate slabs, 4 runs: from 2.0 min (at most 96 atoms, 1 face) to 13 min (at most 200 atoms, 10 faces) on 16 vCPUs (AMD EPYC), summing to 22 min.", "r²SCAN single point, 18 runs (spin-polarised): from 50 s (40 atoms, 9 k-points, cell with vacuum) to 46 min (200 atoms, 12 k-points, cell with vacuum) on 16 vCPUs, summing to 2.1 h.", "r²SCAN single point, 5 runs (spin-polarised, cell with vacuum): from 10 min to 27 min (both of those: 200 atoms, 30 k-points) on 32 vCPUs (Intel Xeon), summing to 86 min.", "r²SCAN relaxation in a fixed cell, 9 runs (spin-polarised, cell with vacuum): from 57 s (40 atoms, 12 k-points, 8 steps) to 22 min (80 atoms, 28 k-points, 11 steps) on 16 vCPUs, summing to 70 min.", "r²SCAN relaxation in a fixed cell, 3 runs (spin-polarised, cell with vacuum): from 17 min (200 atoms, 8 k-points, 8 steps) to 41 min (120 atoms, 28 k-points, 15 steps) on 32 vCPUs (Intel Xeon), summing to 87 min.", "HSE06 single point with band energies (40 atoms, 18 k-points, bands at 3 k-points, spin-polarised): 2.5 min on 32 vCPUs (Intel Xeon).", "r²SCAN single point with band energies, 5 runs (spin-polarised): from 26 s (40 atoms, 18 k-points, bands at 1 k-point) to 49 min (200 atoms, 12 k-points, bands at 14 k-points, cell with vacuum) on 16 vCPUs (Intel Xeon), summing to 81 min.", "HSE06 single point (120 atoms, 8 k-points, spin-polarised, cell with vacuum): 22 min on 32 vCPUs (AMD EPYC).", "HSE06 single point, 3 runs (spin-polarised, cell with vacuum): from 5.3 min (80 atoms, 6 k-points) to 28 min (120 atoms, 3 k-points) on 16 vCPUs, summing to 40 min.", "r²SCAN single point, with its SCF unconverged (120 atoms, 18 k-points, spin-polarised, cell with vacuum): 2.4 h on 16 vCPUs (Intel Xeon).", "r²SCAN single point, 3 runs (120 atoms, spin-polarised, cell with vacuum): from 2.3 h to 3.0 h (both of those: 50 k-points) on 32 vCPUs (Intel Xeon), summing to 8.0 h.", "r²SCAN single point (120 atoms, 18 k-points, spin-polarised, cell with vacuum): 1.8 h on 16 vCPUs (Intel Xeon).", "Together these used 519 vCPU-hours.", "These runs were for 5 cuts of its faces together."]}}